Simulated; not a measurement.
{"formula": "K2Nb3Br9", "space_group": "C2/m", "property": "effective masses", "method": {"name": "r²SCAN+rVV10 without spin–orbit coupling or phonons, as the bare bands' conductivity masses, averaged over each edge's carriers at 300 K", "program": "The DFT code and BoltzTraP2 26.3.1"}, "notes": ["A carrier's mass is the harmonic mean over directions.", "The distance to the next band is the least at one k-point, among the states within 0.1 eV of the edge.", "A density-of-states mass gives the effective density of states at 300 K, and can lie under the conductivity mass where a band isn't parabolic.", "Coordinates of k are in the reciprocal axes of the conventional cell.", "The remaining notes are on the crystal's structure and ground state.", "The gap of a halide in r²SCAN+rVV10 is typically 25 to 35% too narrow, by our tests."], "caution": "Some of these results are doubtful; see the notes after them.", "values": {"electron_mass_mₑ": 6.1, "electron_masses_by_direction_mₑ": {"at 8° from the normal to the bc plane": 4.6, "at 8° from c": 6.3, "along b": 8.7}, "electron_density_of_states_mass_mₑ": 5.0, "effective_density_of_conduction_states_at_300_K_per_cm3": 2.8e+20, "conduction_bottom_at": "Γ", "distance_to_the_next_conduction_band_eV": 0.0, "hole_mass_mₑ": 5.6, "hole_masses_by_direction_mₑ": {"at 19° from the normal to the bc plane": 3.7, "along b": 5.2, "at 19° from c": 13}, "hole_density_of_states_mass_mₑ": 5.3, "effective_density_of_valence_states_at_300_K_per_cm3": 3.1e+20, "valence_top_at": "near k = (0.14, 0, 0.28)", "distance_to_the_next_valence_band_eV": 0.78}, "structure": {"cell": {"a": 10.694, "b": 16.894, "c": 9.937, "beta": 115.86}, "sites": [["K", "8j", 0.0989, 0.1598, 0.3252], ["Nb", "4i", 0.3886, 0, 0.1297], ["Nb", "8j", 0.1319, 0.4127, 0.1381], ["Br", "4g", 0, 0.2852, 0], ["Br", "4i", 0.173, 0, 0.662], ["Br", "4i", 0.2381, 0, 0.2995], ["Br", "8j", 0.0265, 0.3929, 0.3266], ["Br", "8j", 0.1901, 0.2065, 0.6742], ["Br", "8j", 0.2028, 0.1083, 0.99]], "relaxed_in": "r²SCAN+rVV10", "starting_structure": "a calculated one from the Materials Project"}, "ground_state": {"method": "r²SCAN+rVV10", "program": "dft", "energy_above_hull_meV_per_atom": 0, "magnetic_order": "none"}, "notes_on_the_results": {"notes": ["A check of the slopes at some points suggests that the interpolation makes the electrons about 8% too heavy."], "on_the_method": {"known_error": "We have no test on bands as narrow as its electrons' and holes', whose masses depend strongly on the functional, and whose real carriers often hop as small polarons."}}, "run_times": {"this_property": ["r²SCAN+rVV10 single point with band energies, 5 runs (28 atoms, 20 k-points): from 9 s (bands at 1 k-point) to 80 s (bands at 320 k-points) on 16 vCPUs (AMD EPYC), summing to 4.1 min.", "BoltzTraP2, band interpolation and Boltzmann transport (28 atoms, 9 bands, 159 irreducible k-points): 3 s on 4 vCPUs (Intel Xeon).", "Together these used 65 vCPU-minutes."]}}